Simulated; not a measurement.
{"title": "First ligand exchange, on hydroxylated wurtzite ZnO(10-10), with 3.0 terminal OH, 3.0 bridging OH and 3.0 H₂O per nm²: ZrCp(NMe₂)₃ binds at O–H and loses NMe₂ as HNMe₂", "sort": "first ligand exchange", "process": "Steps of this sort occur in a precursor's half-cycle of atomic layer deposition. These molecules and this surface are one of many combinations that were calculated for comparison, and need not be a working process.", "equation": "O–H* + ZrCp(NMe₂)₃ → O–Zr(C₅H₅)(NMe₂)₂* + HNMe₂", "notation": "A star marks what is bound to the surface. Cp is cyclopentadienyl and NMe₂ is dimethylamido.", "surface": "hydroxylated wurtzite ZnO(10-10), with 3.0 terminal OH, 3.0 bridging OH and 3.0 H₂O per nm²", "molecules": ["ZrCp(NMe₂)₃, (cyclopentadienyl)tris(dimethylamido)zirconium", "HNMe₂, dimethylamine"], "series": [{"series": "on several surfaces: ZrCp(NMe₂)₃ binds at X–H and loses NMe₂ as HNMe₂", "what_changes": "the surface", "here": "hydroxylated wurtzite ZnO(10-10), with 3.0 terminal OH, 3.0 bridging OH and 3.0 H₂O per nm²"}, {"series": "on hydroxylated wurtzite ZnO(10-10), with 3.0 terminal OH, 3.0 bridging OH and 3.0 H₂O per nm²: a precursor of Zr binds at O–H and loses NMe₂ as HNMe₂", "what_changes": "the rest of the precursor", "here": "ZrCp(NMe₂)₃"}], "method": {"slab": "The slab was cut from the bulk crystal, with 4 bilayers, of which the lowest 2 are held. Water was partly split on it, at places that were sought with the learned potential PET-MAD and ranked in r²SCAN+rVV10. Its back has the same ending, which is held too. The cell has r²SCAN+rVV10's own lattice constants. For this record DFT relaxed all but the 88 held atoms of the slab's 176 (Zn₆₄H₃₂O₈₀), in a periodic cell of 12.90 by 10.39 Å at 90° (1.34 nm²) that is 32.5 Å high.", "dft": "Plane-wave PAW DFT in our DFT code, with a cutoff of 540 eV (around which the plane waves fade out), the Γ point alone, Gaussian smearing of 0.01 eV and a dipole correction. Each gas is one molecule in a box, at the same cutoff. Structures were converged on r²SCAN+rVV10's own forces, to 0.03 eV/Å unless a doubt says otherwise, by our optimiser, in which a learned potential only chooses the next point. Each energy is then a single point with a search for lower electronic states, magnetic ones included. The values in HSE06-D3(BJ), rev-vdW-DF2 and RPBE are such single points on r²SCAN+rVV10's structures, and not those methods' own minima or saddles. RPBE has no dispersion term, so can put a state that dispersion binds, as it does a large adsorbed molecule, far too high.", "search": "Paths were searched with the potential PET-MAD (PET-MAD-S 1.6, learned from r²SCAN without spin), with D3(BJ) added. From 30 choices of reacting atoms it relaxed 417 poses with the bonds half made, tried to climb from 49 of them to saddles, and drove the bonds from 30 other starts, and found 53 paths, repeats included. The choices were of these sorts: at an OH bonded to one Zn, with that group's own hydrogen; at an OH₂ bonded to one Zn, with that group's own hydrogen; at an OH bonded to three Zn, with that group's own hydrogen; at an OH₂ bonded to one Zn, with the proton of a neighbour, an OH bonded to one Zn; at an OH bonded to three Zn, with the proton of a neighbour, an OH bonded to one Zn; at an OH bonded to one Zn, with the proton of a neighbour, an OH bonded to three Zn; at an OH bonded to one Zn, with the proton of a neighbour, an OH₂ bonded to one Zn; at an OH₂ bonded to one Zn, with that group's own hydrogen, from a start that also touches an O atom bonded to three Zn; and 4 more. A second learned potential made 192 further searches for saddles and relaxed 200 poses of the adsorbed gas. 3 of the lowest paths were then tried in DFT. The record gives one that runs downhill from the gas if there is one, and otherwise the lowest, preferring those without side reactions. Each saddle has a negative curvature in DFT, and was followed down on both sides. A lower path, or another reaction altogether, may exist. Any barrier between the gas and the path's start wasn't searched for in DFT.", "zero_point_terms": "They are harmonic, from the vibrations of 17 atoms at and around the reacting bonds, with all the others held. Each is for r²SCAN+rVV10's own states, and needn't suit a method whose value is between others. None is given for a value whose free molecule isn't wholly among those atoms.", "warnings": "The optimiser's points go through the program's interface for dynamics, which can warn of a trajectory's energy whenever the search jumps to an unrelated structure. A real change of electronic state at a given structure shows against its single point, and is then listed as a doubt."}, "known_errors": ["This sort of step missed our check against measurements. Against 4 measured apparent activation energies, of silanes with silica's OH and of water with Al–CH₃, with zero-point terms added, r²SCAN+rVV10 was off by 0.27 eV on average (31% of their mean size), and too low in 2. On the same structures the error was 0.26 eV (30%) in HSE06-D3(BJ), 0.28 eV (33%) in rev-vdW-DF2, 0.48 eV (56%) in RPBE. Of 5 differences over 0.3 eV between those cases, r²SCAN+rVV10 had the right sign in 3, and was off by 0.45 eV (55%) on average. One reference was measured in supercritical CO₂, and one is our slope through two measured rates. No barrier of a metal precursor, or on a nitride, was checked. As a rough test of energies, one molecule's ligand exchanges in r²SCAN+rVV10 released this share of a whole cycle's measured heat, which includes the film's condensation: 72% for Al₂O₃.", "In 97 random steps of this kind, searched with one potential, a second search with twice the tries found a path more than 0.1 eV lower, or one with no barrier, in 16, where barriers averaged 0.9 eV. Three slower ones hadn't ended, and neither search can find a mechanism that wasn't among its routes.", "On our structures, mostly of non-metals, VASP's single points repeated 133 of r²SCAN+rVV10's barriers to 0.008 eV on average (1% of their mean size), and 159 reaction energies to 0.012 eV (1%). A finer k-mesh moved such values by under 0.01 eV on average (under 1%), and by 0.17 eV at most.", "Energies are electronic ones, extrapolated to no smearing, with no zero-point, thermal or entropy terms and no spin–orbit coupling. They hold for this slab and coverage, and the slab's size wasn't varied for this case."], "doubts": ["Some of these results are doubtful; see the notes after them."], "reacting_bonds": {"site_and_mechanism": "at an OH₂ bonded to one Zn, with that group's own hydrogen, from a start that also touches an OH bonded to one Zn", "bonds_to_form": ["H169–N198", "Zr177–O162"], "bonds_to_break": ["O162–H169"], "pairs_that_the_search_drew_together": ["Zr177–O164"], "bonds_free_to_break_or_stay": ["Zr177–N198"]}, "outcome": "One saddle was found on the path.", "values": [{"quantity": "barrier, for a later part of the step", "definition": "The energy of the saddle less that of the path's start.", "eV": {"r²SCAN+rVV10": 0.4, "HSE06-D3(BJ)": 0.41, "rev-vdW-DF2": 0.42, "RPBE": 0.42}, "agreement": "The slab's 3 methods with dispersion span 0.02 eV, or 5% of r²SCAN+rVV10's value.", "zero_point_term_to_add_eV": {"r²SCAN+rVV10": 0.02}}, {"quantity": "saddle's energy from the gas, for a later part of the step", "definition": "The energy of the saddle less that of the reactants apart. It's negative where the saddle lies below the gas's level.", "eV": {"r²SCAN+rVV10": -1.16, "HSE06-D3(BJ)": -1.0, "rev-vdW-DF2": -0.78, "RPBE": 1.08}, "agreement": "The slab's 3 methods with dispersion agree on the sign, and span 0.38 eV, or 33% of r²SCAN+rVV10's value. RPBE, without dispersion, has the opposite sign to r²SCAN+rVV10."}, {"quantity": "reverse barrier, for a part of the step", "definition": "The energy of the saddle less that of the path's end.", "eV": {"r²SCAN+rVV10": 0.82, "HSE06-D3(BJ)": 0.79, "rev-vdW-DF2": 0.7, "RPBE": 0.24}, "agreement": "The slab's 3 methods with dispersion span 0.12 eV, or 15% of r²SCAN+rVV10's value.", "zero_point_term_to_add_eV": {"r²SCAN+rVV10": -0.03}}, {"quantity": "largest rise", "definition": "Each method's own largest rise from one state to a later one, between the reactants and the products, among the states that it calculated. In r²SCAN+rVV10 it's from the path's start to the saddle.", "eV": {"r²SCAN+rVV10": 0.4, "HSE06-D3(BJ)": 0.41, "rev-vdW-DF2": 0.42, "RPBE": 1.44}, "agreement": "The slab's 3 methods with dispersion span 0.02 eV, or 5% of r²SCAN+rVV10's value.", "zero_point_term_to_add_eV": {"r²SCAN+rVV10": 0.02}}, {"quantity": "adsorption energy", "definition": "The energy of the adsorbed complex less that of the reactants apart. It's negative where the gas binds, before it reacts. Places near the reacting sites were searched, and DFT also began from the lowest pose of a separate search over the whole face.", "eV": {"r²SCAN+rVV10": -1.13, "HSE06-D3(BJ)": -1.03, "rev-vdW-DF2": -0.77, "RPBE": 1.44}, "agreement": "The slab's 3 methods with dispersion agree on the sign, and span 0.36 eV, or 32% of r²SCAN+rVV10's value. RPBE, without dispersion, has the opposite sign to r²SCAN+rVV10."}, {"quantity": "reaction energy", "definition": "The energy of the products apart less that of the reactants apart. It's negative where the step releases energy. The surface after was relaxed from this path's end, and may not be in its lowest form.", "eV": {"r²SCAN+rVV10": -1.73, "HSE06-D3(BJ)": -1.73, "rev-vdW-DF2": -1.42, "RPBE": -0.28}, "agreement": "The slab's 3 methods with dispersion agree on the sign, and span 0.31 eV, or 18% of r²SCAN+rVV10's value. RPBE, without dispersion, has the same sign as r²SCAN+rVV10."}, {"quantity": "reaction energy before anything leaves", "definition": "The energy of the path's end less that of the reactants apart.", "eV": {"r²SCAN+rVV10": -1.98, "HSE06-D3(BJ)": -1.78, "rev-vdW-DF2": -1.48, "RPBE": 0.85}, "agreement": "The slab's 3 methods with dispersion agree on the sign, and span 0.50 eV, or 25% of r²SCAN+rVV10's value. RPBE, without dispersion, has the opposite sign to r²SCAN+rVV10."}, {"quantity": "desorption energy of what leaves", "definition": "The energy of the products apart less that of the path's end. It includes the surface's relaxation afterwards, and no barrier to it was searched for.", "eV": {"r²SCAN+rVV10": 0.25, "HSE06-D3(BJ)": 0.05, "rev-vdW-DF2": 0.06, "RPBE": -1.12}, "agreement": "The slab's 3 methods with dispersion agree on the sign, and span 0.20 eV, or 80% of r²SCAN+rVV10's value. RPBE, without dispersion, has the opposite sign to r²SCAN+rVV10.", "zero_point_term_to_add_eV": {"r²SCAN+rVV10": -0.1}}], "notes": ["A separate search over sites and conformers found no product of this equation alone that lies more than 0.05 eV below this path's.", "No rate is given, since the barrier or the vibrations that were calculated don't support one."], "states": {"about": "All of these are r²SCAN+rVV10's, unless a key names another method. An atom's number is its place in the cell, and a bonded neighbour is any atom within about 1.3 times the sum of the covalent radii, which at a saddle can be a mere contact. Energies count from the surface before the step, with any arriving gas far away. An imaginary wavenumber is from DFT's curvature along a direction that the optimiser's model gave, so its size is a lower limit. Stiff vibrations are the harmonic ones above 1300 cm⁻¹, of the atoms around the reacting bonds alone. A slab's gap and edges are those of the whole thin slab at its k-points, surface states and underside included, so they aren't the material's own. Where a molecule has no bound empty level, its LUMO is a state of its box. The dipole is the whole cell's, and is positive where its positive end is on top.", "in_order": [{"state": "the surface before the step", "is": "a minimum", "lengths_Å": {"O162–H169": 1.0}, "stiff_vibrations_per_cm": [1700, 3004, 3072, 3839], "bonded_neighbours_Å": {"O162": "H169 1.00, H159 1.00, Zn141 2.02", "O164": "H173 0.96, Zn149 1.93", "H169": "O162 1.00"}, "bader_charges_e": {"O162": -1.26, "O164": -1.25, "H169": 0.64}, "gap_eV": {"r²SCAN+rVV10": 1.8, "HSE06-D3(BJ)": 3.14}, "band_edges_from_the_vacuum_eV": {"r²SCAN+rVV10": {"highest_filled": -5.87, "lowest_empty": -4.07}, "HSE06-D3(BJ)": {"highest_filled": -6.81, "lowest_empty": -3.67}}, "dipole_e_Å": -0.04}, {"state": "the arriving gas", "is": "a molecule of ZrC₁₁H₂₃N₃", "lengths_Å": {"Zr177–N198": 2.07}, "bonded_neighbours_Å": {"Zr177": "N207 2.06, N189 2.06, N198 2.07, C181 2.54, C182 2.56, C180 2.57, C179 2.59, C178 2.59", "N198": "C197 1.44, C199 1.45, Zr177 2.07"}, "bader_charges_e": {"Zr177": 2.31, "N198": -1.25}, "homo_lumo_gap_eV": {"r²SCAN+rVV10": 3.54, "HSE06-D3(BJ)": 4.41}}, {"state": "the adsorbed complex", "is": "a minimum off the path, the lowest that was found with the gas whole, which may lie at another site", "energy_eV": -1.13, "lengths_Å": {"Zr177–N198": 2.19, "Zr177–O164": 2.16, "Zr177–H173": 2.37}, "bonded_neighbours_Å": {"O164": "H173 0.99, Zn149 1.91, Zr177 2.16", "H173": "O164 0.99, Zr177 2.37", "Zr177": "N189 2.15, N198 2.19, N207 2.22, O164 2.16, H173 2.37, C181 2.56, C182 2.57, C178 2.59, C180 2.62, C179 2.62", "N198": "C199 1.44, C197 1.45, Zr177 2.19"}, "bader_charges_e": {"O164": -1.27, "H173": 0.59, "Zr177": 2.37, "N198": -1.22, "sum over the atoms from the gas": 0.08}, "gap_eV": {"r²SCAN+rVV10": 0.68, "HSE06-D3(BJ)": 1.63}, "dipole_e_Å": 0.03}, {"state": "the path's start", "is": "a minimum", "energy_eV": -1.56, "lengths_Å": {"H169–N198": 1.06, "Zr177–O162": 4.47, "O162–H169": 1.63, "Zr177–O164": 2.26, "Zr177–N198": 2.32}, "bonded_neighbours_Å": {"O162": "H159 0.97, Zn141 1.89", "O164": "H173 0.97, Zn149 1.97, Zr177 2.26", "H169": "N198 1.06", "Zr177": "N189 2.06, N207 2.11, N198 2.32, O164 2.26, C179 2.54, C178 2.55, C180 2.60, C182 2.61, C181 2.63", "N198": "H169 1.06, C197 1.47, C199 1.48, Zr177 2.32"}, "bader_charges_e": {"O162": -1.27, "O164": -1.28, "H169": 0.5, "Zr177": 2.37, "N198": -1.17, "sum over the atoms from the gas": 0.28}, "gap_eV": {"r²SCAN+rVV10": 0.93, "HSE06-D3(BJ)": 1.86}, "dipole_e_Å": 0.27}, {"state": "the saddle", "is": "a saddle", "energy_eV": -1.16, "lengths_Å": {"H169–N198": 1.02, "Zr177–O162": 3.47, "O162–H169": 2.02, "Zr177–O164": 2.26, "Zr177–N198": 2.36}, "angles_deg": {"O162–H169–N198": 124, "Zr177–N198–H169": 101, "H169–O162–Zr177": 52, "N198–Zr177–O162": 52}, "imaginary_wavenumber_per_cm": 44, "bonded_neighbours_Å": {"O162": "H159 0.97, Zn141 1.90", "O164": "H173 0.97, Zn149 1.97, Zr177 2.26", "H169": "N198 1.02", "Zr177": "N189 2.06, N207 2.12, N198 2.36, O164 2.26, C180 2.58, C181 2.59, C179 2.60, C182 2.61, C178 2.63", "N198": "H169 1.02, C199 1.47, C197 1.47, Zr177 2.36"}, "bader_charges_e": {"O162": -1.27, "O164": -1.28, "H169": 0.41, "Zr177": 2.39, "N198": -1.12}, "gap_eV": {"r²SCAN+rVV10": 0.87, "HSE06-D3(BJ)": 1.77}, "dipole_e_Å": 0.23}, {"state": "the path's end", "is": "a minimum", "energy_eV": -1.98, "lengths_Å": {"H169–N198": 1.02, "Zr177–O162": 2.19, "O162–H169": 2.8, "Zr177–O164": 2.38, "Zr177–N198": 2.59}, "bonded_neighbours_Å": {"O162": "H159 0.98, Zn141 1.97, Zr177 2.19", "O164": "H173 0.96, Zn149 1.92, Zr177 2.38", "H169": "N198 1.02", "Zr177": "N189 2.11, N207 2.11, N198 2.59, O162 2.19, O164 2.38, C180 2.62, C181 2.64, C179 2.66, C182 2.70, C178 2.71", "N198": "H169 1.02, C199 1.48, C197 1.48, Zr177 2.59"}, "bader_charges_e": {"O162": -1.29, "O164": -1.26, "H169": 0.36, "Zr177": 2.45, "N198": -1.06}, "gap_eV": {"r²SCAN+rVV10": 0.23, "HSE06-D3(BJ)": 1.14}, "dipole_e_Å": -0.1}, {"state": "the surface after the step", "is": "a minimum", "lengths_Å": {"Zr177–O162": 2.14, "Zr177–O164": 2.29}, "stiff_vibrations_per_cm": [3228, 3748], "bonded_neighbours_Å": {"O162": "H159 0.99, Zn141 1.94, Zr177 2.14", "O164": "H173 0.97, Zn149 1.96, Zr177 2.29", "Zr177": "N189 2.10, N207 2.10, O162 2.14, O164 2.29, C179 2.51, C180 2.51, C181 2.55, C178 2.56, C182 2.58"}, "bader_charges_e": {"O162": -1.3, "O164": -1.27, "Zr177": 2.4}, "gap_eV": {"r²SCAN+rVV10": 0.71, "HSE06-D3(BJ)": 1.65}, "band_edges_from_the_vacuum_eV": {"r²SCAN+rVV10": {"highest_filled": -4.76, "lowest_empty": -4.04}, "HSE06-D3(BJ)": {"highest_filled": -5.31, "lowest_empty": -3.66}}, "dipole_e_Å": -0.03}, {"state": "the leaving gas", "is": "a molecule of C₂H₇N", "lengths_Å": {"H169–N198": 1.01}, "bonded_neighbours_Å": {"H169": "N198 1.01", "N198": "H169 1.01, C197 1.45, C199 1.45"}, "bader_charges_e": {"H169": 0.34, "N198": -1.03}, "homo_lumo_gap_eV": {"r²SCAN+rVV10": 5.15, "HSE06-D3(BJ)": 5.61}}]}, "structures": {"about": "Positions in Å of the reacting groups and the atoms that hold them, with the vacuum along +z. The slab is periodic in its plane, so two bonded atoms may be printed a cell apart. The minima and saddles are r²SCAN+rVV10's.", "the path's start": "Zn141 4.87 7.82 17.83; Zn149 1.62 7.73 17.81; H159 4.95 5.84 19.06; O162 4.98 6.75 19.39; O164 1.15 7.09 19.61; H169 3.80 7.08 20.47; H173 0.19 7.00 19.54; Zr177 1.24 6.75 21.84; C178 -0.12 4.60 22.06; C179 0.83 4.58 23.11; C180 2.11 4.40 22.54; C181 1.96 4.32 21.13; C182 0.57 4.43 20.85; H183 -1.19 4.73 22.16; H184 0.61 4.68 24.16; H185 3.05 4.33 23.07; H186 2.76 4.19 20.42; H187 0.10 4.42 19.87; C188 -0.78 9.07 20.91; N189 -0.41 7.98 21.79; C190 -1.43 7.81 22.81; H191 -1.77 8.91 20.45; H192 -0.84 10.02 21.47; H193 -0.05 9.20 20.11; H194 -2.39 7.52 22.37; H195 -1.59 8.74 23.38; H196 -1.14 7.04 23.53; C197 4.40 7.32 22.36; N198 3.37 7.52 21.33; C199 3.26 8.95 21.03; H200 4.15 7.87 23.26; H201 4.48 6.26 22.61; H202 5.37 7.65 21.98; H203 2.96 9.51 21.92; H204 4.22 9.35 20.68; H205 2.52 9.12 20.24; C206 2.26 6.79 24.93; N207 1.64 7.44 23.79; C208 1.40 8.83 24.16; H209 1.59 6.77 25.80; H210 3.17 7.32 25.26; H211 2.56 5.77 24.71; H212 0.79 8.90 25.07; H213 2.34 9.36 24.38; H214 0.89 9.36 23.36", "the saddle": "Zn141 4.85 7.80 17.86; Zn149 1.64 7.72 17.83; H159 4.76 5.88 19.12; O162 4.65 6.79 19.45; O164 1.32 7.13 19.67; H169 3.52 8.30 20.17; H173 0.36 6.96 19.72; Zr177 2.06 6.57 21.74; C178 1.07 4.17 22.17; C179 2.32 4.21 22.81; C180 3.33 4.33 21.82; C181 2.69 4.35 20.56; C182 1.30 4.26 20.78; H183 0.11 4.11 22.64; H184 2.48 4.18 23.88; H185 4.39 4.36 21.98; H186 3.22 4.43 19.62; H187 0.50 4.28 20.04; C188 -0.64 8.29 21.74; N189 0.22 7.29 22.35; C190 -0.42 6.78 23.54; H191 -1.65 7.89 21.55; H192 -0.75 9.16 22.41; H193 -0.24 8.65 20.79; H194 -1.33 6.21 23.30; H195 -0.72 7.60 24.21; H196 0.25 6.13 24.10; C197 4.67 8.56 21.80; N198 3.35 8.46 21.17; C199 2.58 9.70 21.37; H200 4.55 8.78 22.86; H201 5.20 7.62 21.66; H202 5.25 9.37 21.33; H203 2.29 9.78 22.42; H204 3.19 10.57 21.11; H205 1.69 9.69 20.75; C206 3.94 6.41 24.36; N207 2.81 7.01 23.67; C208 2.35 8.12 24.48; H209 3.63 5.99 25.33; H210 4.72 7.15 24.57; H211 4.39 5.61 23.78; H212 2.09 7.78 25.50; H213 3.11 8.90 24.60; H214 1.46 8.58 24.05", "the path's end": "Zn141 4.80 7.77 17.81; Zn149 1.64 7.72 17.76; H159 4.71 5.76 19.01; O162 4.59 6.65 19.42; O164 1.79 6.91 19.50; H169 3.79 9.30 19.85; H173 0.93 6.92 19.93; Zr177 3.38 6.60 21.24; C178 2.16 4.47 22.39; C179 3.55 4.32 22.61; C180 4.17 4.10 21.36; C181 3.16 4.12 20.37; C182 1.92 4.35 21.00; H183 1.41 4.66 23.14; H184 4.05 4.38 23.56; H185 5.22 3.92 21.18; H186 3.35 4.01 19.31; H187 0.95 4.44 20.53; C188 0.81 8.47 21.81; N189 1.85 7.58 22.30; C190 1.56 7.25 23.68; H191 -0.17 7.97 21.76; H192 0.68 9.33 22.48; H193 1.05 8.85 20.82; H194 0.57 6.77 23.79; H195 1.55 8.15 24.31; H196 2.30 6.57 24.10; C197 5.59 9.13 20.77; N198 4.11 9.04 20.78; C199 3.61 10.05 21.73; H200 5.95 8.99 21.78; H201 6.01 8.34 20.15; H202 5.92 10.10 20.40; H203 3.78 9.71 22.74; H204 4.11 11.01 21.58; H205 2.54 10.20 21.59; C206 6.23 6.31 22.37; N207 4.95 6.93 22.61; C208 4.94 7.54 23.91; H209 6.43 5.46 23.05; H210 7.06 7.03 22.52; H211 6.31 5.93 21.35; H212 5.10 6.80 24.72; H213 5.74 8.29 24.03; H214 3.99 8.04 24.11"}, "notes_on_the_results": {"doubts": ["At the path's start O162–H169 parted already. No saddle was located for that, and one may lie higher.", "At the saddle none of the step's own bonds is clearly forming or breaking: each is either well beyond a bond's length or little changed by the unstable mode, in which H169 moves most. So it's either a very loose saddle or that of another motion on the way, such as a group's turning. Values that rest on it are this path's, and a better path may lie lower.", "The barrier counts from the path's start, in which a bond has already changed, and which lies 0.43 eV below the whole adsorbed gas."]}, "run_times": ["search for the step's paths with the learned potential PET-MAD and D3(BJ), 2 runs (214 atoms): 12,945 to 21,377 s each on 16 vCPUs (AMD EPYC).", "first guesses at the step's saddles with the learned potential PET-MAD and D3(BJ), 2 runs (214 atoms): 1,183 to 1,622 s each on 16 vCPUs (AMD EPYC).", "searches for saddles and their ends with a learned potential, and not DFT, 6 runs (214 atoms): 25 to 431 s each on one shared H100.", "turning groups about their bonds, with no energies, 2 runs: 5 to 6 s each on 4 vCPUs (AMD EPYC).", "relaxations with a learned potential, and not DFT, 3 runs (204 to 214 atoms): 30 to 69 s each on one shared H100.", "checks of the proposed structures with the learned potential PET-MAD and D3(BJ), 3 runs (214 atoms): 95 to 3,767 s each on 8 vCPUs (AMD EPYC, Intel Xeon).", "r²SCAN+rVV10 relaxation in our DFT code, with the learned potential PET-MAD choosing the steps, 16 runs (176 to 214 atoms): 93 to 314 s each on 16 vCPUs (AMD EPYC, AMD EPYC 9755, Intel Xeon).", "r²SCAN+rVV10 single point in our DFT code, with a search for lower electronic states, 19 runs (176 to 214 atoms): 91 to 718 s each on 16 vCPUs (AMD EPYC, AMD EPYC 9755, AMD EPYC 9R45, Intel Xeon).", "r²SCAN+rVV10 relaxation of a molecule in our DFT code, with the learned potential PET-MAD choosing the steps (38 atoms): 38 s on 16 vCPUs (AMD EPYC).", "r²SCAN+rVV10 single point of a molecule in our DFT code, with a search for lower electronic states (38 atoms): 39 s on 16 vCPUs (AMD EPYC).", "r²SCAN+rVV10 search for saddles and their ends in our DFT code, with the learned potential PET-MAD choosing the steps, 2 runs (214 atoms): 2,627 to 14,449 s each on 16 vCPUs (AMD EPYC).", "search for the lowest product with the learned potential PET-MAD and D3(BJ) (214 atoms): 1,571 s on 16 vCPUs (AMD EPYC).", "relaxations with the learned potential PET-MAD and D3(BJ) (204 atoms): 347 s on 16 vCPUs (AMD EPYC).", "r²SCAN+rVV10 relaxation of a molecule in our DFT code, with the learned potential PET-MAD choosing the steps, 3 runs (10 atoms): 24 to 99 s each on 8 vCPUs (AMD EPYC, Intel Xeon).", "r²SCAN+rVV10 single point of a molecule in our DFT code, with a search for lower electronic states, 3 runs (10 atoms): 23 to 61 s each on 8 vCPUs (AMD EPYC, Intel Xeon).", "rev-vdW-DF2 single point of a molecule in our DFT code, with a search for lower electronic states (38 atoms): 43 s on 16 vCPUs (Intel Xeon).", "RPBE single point of a molecule in our DFT code, with a search for lower electronic states (38 atoms): 23 s on 16 vCPUs (Intel Xeon).", "HSE06-D3(BJ) single point of a molecule in our DFT code, with a search for lower electronic states (38 atoms): 10 s on one H200.", "rev-vdW-DF2 single point of a molecule in our DFT code, with a search for lower electronic states, 2 runs (10 atoms): 19 to 27 s each on 8 vCPUs (AMD EPYC, AMD EPYC 9755).", "RPBE single point of a molecule in our DFT code, with a search for lower electronic states, 2 runs (10 atoms): 9 to 12 s each on 8 vCPUs (AMD EPYC, AMD EPYC 9755).", "HSE06-D3(BJ) single point of a molecule in our DFT code, with a search for lower electronic states, 2 runs (10 atoms): 22 to 25 s each on 8 vCPUs (AMD EPYC, AMD EPYC 9755).", "rev-vdW-DF2 single point in our DFT code, with a search for lower electronic states, 3 runs (176 to 214 atoms): 49 to 155 s each on 16 vCPUs (AMD EPYC, AMD EPYC 9755, Intel Xeon 6975P-C).", "RPBE single point in our DFT code, with a search for lower electronic states, 3 runs (176 to 214 atoms): 50 to 181 s each on 16 vCPUs (AMD EPYC, AMD EPYC 9755, Intel Xeon).", "HSE06-D3(BJ) single point in our DFT code, with a search for lower electronic states, 2 runs (176 to 204 atoms): 20 to 21 s each on one H100.", "r²SCAN+rVV10 force constants by finite differences in our DFT code, 8 runs (38 to 214 atoms): 513 to 3,380 s each on 16 vCPUs (AMD EPYC, AMD EPYC 9755, Intel Xeon, Intel Xeon 6975P-C).", "r²SCAN+rVV10 force constants by finite differences in our DFT code, 2 runs (10 atoms): 222 to 280 s each on 8 vCPUs (AMD EPYC 9755, Intel Xeon).", "HSE06-D3(BJ) single point in our DFT code, with a search for lower electronic states (214 atoms): 1,121 s on 16 vCPUs (AMD EPYC 9755).", "rev-vdW-DF2 single points on 4 structures in our DFT code, with a search for lower electronic states (214 atoms): 1,022 s on 16 vCPUs (Intel Xeon).", "RPBE single points on 4 structures in our DFT code, with a search for lower electronic states (214 atoms): 264 s on 16 vCPUs (AMD EPYC).", "HSE06-D3(BJ) single points on 4 structures in our DFT code, with a search for lower electronic states (214 atoms): 90 s on one H100.", "search for paths from the adsorbed complex with the learned potential PET-MAD and D3(BJ) (214 atoms): 7,419 s on 8 vCPUs (AMD EPYC 9755).", "r²SCAN+rVV10 search for a saddle in our DFT code, with the learned potential PET-MAD choosing the steps (214 atoms): 399 s on 16 vCPUs (AMD EPYC 9755)."]}